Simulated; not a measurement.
{"formula": "C15H11NO", "space_group": "P-1", "property": "spin–orbit splittings at the band edges", "method": {"name": "r²SCAN with spin–orbit coupling", "program": "dft", "known_error": "In our tests on 11 semiconductors with no atom heavier than tellurium, r²SCAN's split-off energies were typically 5% under the measured ones (in Carrier and Wei, arXiv:cond-mat/0403409), while its gaps are usually too narrow, and its spin splittings have had only one test against measurement (Sakano et al., arXiv:1205.3005)."}, "notes": ["The bands, and so the gap, were made self-consistent with spin–orbit coupling, with no atom moved.", "The crystal has an inversion, which with time reversal keeps every level twofold, so no band's spins are split.", "Coordinates of k are in the reciprocal axes of the conventional cell.", "The remaining notes are on the crystal's structure and ground state.", "In a crystal of molecules, the gap in r²SCAN+rVV10 was typically 35 to 45% narrower than by G₀W₀ in our tests."], "values": {"r²SCAN_gap_without_the_coupling_eV": 2.71, "r²SCAN_gap_with_the_coupling_eV": 2.71, "valence_top_at": "zone-boundary point k = (0, 0, 0.5)", "conduction_bottom_at": "zone-boundary point k = (0.5, 0, −0.5)", "valence_spin_splitting_meV": 0, "valence_spin_splitting_coefficient_α_eV_Å": 0, "conduction_spin_splitting_meV": 0, "conduction_spin_splitting_coefficient_α_eV_Å": 0}, "structure": {"cell": {"a": 3.728, "b": 11.786, "c": 12.173, "alpha": 106.4, "beta": 94.36, "gamma": 92.33}, "sites": [["C", "2i", 0.0279, 0.175, 0.2979], ["C", "2i", 0.029, 0.7063, 0.6883], ["C", "2i", 0.0524, 0.9079, 0.8089], ["C", "2i", 0.17, 0.6691, 0.7811], ["C", "2i", 0.1935, 0.8714, 0.9014], ["C", "2i", 0.2323, 0.3912, 0.8668], ["C", "2i", 0.2324, 0.5439, 0.7676], ["C", "2i", 0.2539, 0.7531, 0.888], ["C", "2i", 0.3529, 0.4694, 0.672], ["C", "2i", 0.3684, 0.3116, 0.7667], ["C", "2i", 0.3804, 0.8431, 0.4251], ["C", "2i", 0.4242, 0.351, 0.6693], ["C", "2i", 0.4379, 0.1959, 0.7668], ["C", "2i", 0.4463, 0.7292, 0.4264], ["C", "2i", 0.4391, 0.8813, 0.3284], ["H", "2i", 0.0444, 0.3586, 0.3943], ["H", "2i", 0.0028, 1.0003, 0.82], ["H", "2i", 0.0605, 0.5571, 0.9298], ["H", "2i", 0.1414, 0.1483, 0.3707], ["H", "2i", 0.258, 0.9355, 0.9849], ["H", "2i", 0.2784, 0.9036, 0.4993], ["H", "2i", 0.3735, 0.7258, 0.9596], ["H", "2i", 0.3916, 0.1695, 0.8432], ["H", "2i", 0.4101, 0.5025, 0.6003], ["H", "2i", 0.3978, 0.7003, 0.5013], ["H", "2i", 0.387, 0.971, 0.3283], ["O", "2i", 0.1675, 0.3622, 0.9542], ["N", "2i", 0.1727, 0.503, 0.86]], "relaxed_in": "r²SCAN+rVV10", "starting_structure": "a measured one from the Crystallography Open Database"}, "ground_state": {"method": "r²SCAN+rVV10", "program": "dft", "energy_above_hull_meV_per_atom": 154, "magnetic_order": "none"}, "notes_on_the_results": {"notes": ["Without the coupling, neither edge is a threefold level that lies clear of the other bands, so no split-off energy is given.", "The remaining notes are on the crystal's structure and ground state.", "Its volume ends 7% smaller than in the measured structure from which it began. The calculation leaves out thermal and zero-point expansion."]}, "run_times": {"this_property": ["r²SCAN single point, 2 runs (56 atoms): 9 s (20 k-points) and 21 s (90 k-points) on 16 vCPUs (Intel Xeon).", "r²SCAN single point with band energies, 3 runs (56 atoms, 20 k-points): from 20 s (bands at 30 k-points) to 50 s (bands at 105 k-points) on 16 vCPUs (Intel Xeon), summing to 91 s.", "r²SCAN+SOC single point with band energies (56 atoms, 20 k-points, with a search for the band edges over many further k-points): 34 s on 16 vCPUs (Intel Xeon).", "Together these used 41 vCPU-minutes."]}}